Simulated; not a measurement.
{"formula": "CH6O8P2Pu", "space_group": "P2_1/c", "property": "band gap", "method": {"name": "HSE06, without phonons or spin–orbit coupling", "program": "dft", "known_error": "We have no test on such magnets, and in our tests on four magnetic dioxides of actinides HSE06 missed the measured gap by 0.3 eV on average."}, "notes": ["The least direct gap is taken within one spin.", "HSE06's band edges were sought on its k-mesh, at points where the ground state's bands lie at or near their edges, and where its own levels pointed to a narrower gap. So a place that symmetry doesn't fix is usually taken from those bands, and is only rough.", "Spin–orbit coupling, which is left out, splits a partly filled f shell, and may change this gap markedly.", "Coordinates of k are in the reciprocal axes of the conventional cell.", "The remaining notes are on the crystal's structure and ground state.", "A partly filled 5f shell has several states in r²SCAN, and a calculation can end in one that is up to 0.1 eV per atom above the lowest, with another gap and another ranking of the magnetic orders.", "r²SCAN puts the filled 5f levels of plutonium too high and the empty ones too low, so the real gap may be much wider than r²SCAN's, as it was by 1.5 to 2 eV in our tests of three dioxides.", "r²SCAN+rVV10 can choose the wrong magnetic order, or give one to a crystal that really has none."], "caution": "The crystal's structure or ground state is in some doubt; see the notes after the results.", "structure": {"cell": {"a": 5.131, "b": 8.198, "c": 17.078, "beta": 104.67}, "sites": [["Pu", "4e", 0.2275, 0.169, 0.3709], ["H", "4e", 0.0775, -0.019, 0.8434], ["H", "4e", 0.2003, -0.0175, 0.9382], ["H", "4e", 0.2205, 0.7253, 0.5198], ["H", "4e", 0.3038, 0.5721, 0.5694], ["H", "4e", 0.3404, 0.1433, 0.1576], ["H", "4e", 0.396, 0.7234, 0.3817], ["C", "4e", 0.4445, 0.2543, 0.1477], ["P", "4e", 0.224, 0.1123, 0.578], ["P", "4e", 0.3924, 0.6616, 0.7551], ["O", "4e", 0.0235, 0.5718, 0.8915], ["O", "4e", 0.0777, 0.0392, 0.8929], ["O", "4e", 0.1626, 0.7202, 0.2177], ["O", "4e", 0.1441, 0.296, 0.9973], ["O", "4e", 0.2814, 0.4933, 0.7682], ["O", "4e", 0.3609, 0.6411, 0.5306], ["O", "4e", 0.3875, 0.5415, 0.0718], ["O", "4e", 0.4085, 0.1485, 0.7976]], "relaxed_in": "r²SCAN+rVV10", "starting_structure": "a measured one from the Crystallography Open Database"}, "values": {"band_gap_eV": 3.31, "gap_type": "indirect, but nearly direct", "valence_top_at": "near k = (0.3, 0.03, −0.66)", "conduction_bottom_at": "near k = (0.3, 0, −0.04)", "least_direct_gap_eV": 3.32, "least_direct_gap_at": "near k = (0.3, 0.03, −0.66)", "band_gap_with_spin_orbit_eV": null}, "ground_state": {"method": "r²SCAN+rVV10", "program": "dft", "energy_above_hull_meV_per_atom": 68, "band_gap_eV": 1.57, "band_gap_with_spin_orbit_eV": 1.56, "magnetic_order": "ferromagnetic", "kind_of_order_is_decided_in_this_method": false}, "notes_on_the_results": {"notes": ["At their nearest, the two edges' k-points lie 0.15 Å⁻¹ apart.", "Both edges belong to the majority spin.", "HSE06 with spin–orbit coupling isn't set up here for magnets. The change that the coupling makes in r²SCAN+rVV10 would leave a gap of 3.30 eV, but what it does to this partly filled shell there needn't hold in HSE06.", "The remaining notes are on the crystal's structure and ground state.", "The ground state's moments on plutonium are the spins alone, without the orbital moments that spin–orbit coupling brings. The real moments on plutonium, and their order, may be quite different, or they may vanish.", "The magnetic order is undecided, since the lowest states are too close to rank with confidence."]}, "run_times": {"this_property": ["HSE06 single point with band energies, 2 runs (72 atoms, 18 k-points, bands at 9 k-points, spin-polarised): 31 to 36 min each on 32 vCPUs (AMD EPYC).", "PBEsol+U single point, 2 runs (72 atoms, 6 k-points, spin-polarised): 44 s to 3.0 min each on 4 vCPUs (AMD EPYC).", "PBEsol+U search for the lowest filling of the orbitals (72 atoms, 6 k-points, spin-polarised, light settings): 2.7 min on 16 vCPUs (AMD EPYC).", "Together these used 37 vCPU-hours."]}}